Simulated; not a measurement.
{"formula": "AgFeCr2O8", "space_group": "P-3m1", "property": "effective masses", "method": {"name": "r²SCAN+U without spin–orbit coupling or phonons, as the bare bands' conductivity masses, averaged over each edge's carriers at 300 K", "program": "The DFT code and BoltzTraP2 26.3.1"}, "notes": ["A carrier's mass is the harmonic mean over directions.", "The distance to the next band is the least at one k-point, among the states within 0.1 eV of the edge.", "A density-of-states mass is that of one band with both spins which would hold as many carriers.", "The moments are held in their order, which a real crystal may have lost at 300 K. Another order, even of nearly the same energy, can halve or double a heavy mass.", "These masses can depend strongly on the U, and with the same U two codes differed by a quarter in one of our tests. Real carriers in such a crystal may hop as small polarons, which are left out.", "The remaining notes are on the crystal's structure and ground state.", "In our tests on oxides, the gap in r²SCAN with a U missed measured ones by 0.5 eV on average, and was about as often too wide as too narrow.", "r²SCAN+U can choose the wrong magnetic order, or give one to a crystal that really has none."], "caution": "Some of these results are doubtful; see the notes after them.", "structure": {"cell": {"a": 5.475, "c": 6.312}, "sites": [["Ag", "1a", 0, 0, 0], ["Fe", "1b", 0, 0, 0.5], ["Cr", "2d", "1/3", "2/3", 0.2261], ["O", "2d", "1/3", "2/3", 0.9751], ["O", "6i", 0.1667, 0.8333, 0.3087]], "relaxed_in": "r²SCAN+U (U = 2.5 eV on Fe and 1 eV on Cr)", "starting_structure": "a calculated one from the Alexandria database"}, "values": {"electron_mass_mₑ": 1.8, "electron_masses_by_direction_mₑ": {"in the ab plane": 1.3, "along c": 15}, "electron_density_of_states_mass_mₑ": 2.4, "effective_density_of_conduction_states_at_300_K_per_cm3": 9.3e+19, "conduction_bottom_at": "Γ", "distance_to_the_next_conduction_band_of_its_spin_eV": 0.0, "distance_to_the_conduction_bottom_of_the_other_spin_eV": 0.73, "hole_mass_mₑ": 13, "hole_masses_by_direction_mₑ": {"in the ab plane": 13, "along c": 12}, "hole_density_of_states_mass_mₑ": 24, "effective_density_of_valence_states_at_300_K_per_cm3": 3e+21, "valence_top_at": "L", "distance_to_the_next_valence_band_of_its_spin_eV": 0.0, "distance_to_the_valence_top_of_the_other_spin_eV": 0.0}, "ground_state": {"method": "r²SCAN+U", "program": "dft", "energy_above_hull_meV_per_atom": 27, "magnetic_order": "ferromagnetic", "kind_of_order_is_decided_in_this_method": false}, "notes_on_the_results": {"notes": ["Two bands of one spin meet at the conduction bottom.", "The valence band comes within 0.02 eV of its top at Γ too.", "The gap of these bands, 1.22 eV, is well under HSE06's, 2.20, but HSE06 can overstate the gaps of such compounds, so either may be the nearer.", "The remaining notes are on the crystal's structure and ground state.", "The magnetic order is undecided, since the lowest states are too close to rank with confidence."], "on_the_method": {"known_error": "We have no test on magnets or on bands as narrow as its holes', whose masses depend strongly on the functional and the U, and whose real carriers often hop as small polarons."}}, "run_times": {"this_property": ["r²SCAN+U single point with band energies, 5 runs (12 atoms, 288 k-points, spin-polarised): from 11 s (bands at 55 k-points) to 29 s (bands at 320 k-points) on 16 vCPUs (AMD EPYC), summing to 1.8 min.", "BoltzTraP2, band interpolation and Boltzmann transport (12 atoms, 6 bands, 339 irreducible k-points): 8 s on 4 vCPUs (AMD EPYC).", "Together these used 29 vCPU-minutes."]}}